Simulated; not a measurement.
{"property": "core-level binding energies and their shifts (XPS)", "surface": "bare TiN(100)", "species": "XeF2 (xenon difluoride), after a reaction on the surface. It is split into Xe (bonded to the surface's Ti) and 2 × F (bonded to the surface's Ti). Within the adsorbate 2 Xe–F bonds opened.", "structure_from": "r²SCAN+rVV10 in our DFT code relaxed it, after a search with a learned potential. That search was for the whole adsorbate and met this product on the way, so other products may lie lower, and the barrier to it wasn't calculated. In that functional it lies at -8.21 eV from the clean slab and the free adsorbate.", "series": ["Core levels of the products of the adsorption of fluorinating gases on bare TiN(100), changing the gas", "Core levels of the products of the adsorption of XeF2 on the metals, nitrides and oxides that meet in selective deposition, changing the surface"], "slab": "The slab was cut from the bulk crystal, with 4 atomic layers. The lowest 2 are held at the bulk's places. Here its cell has 52 Ti, 52 N, Xe and 2 F in all, on 1.16 nm², which makes 0.86 of the added species per nm².", "definition": "A binding energy is the energy that takes one electron out of that atom's core shell, with the other electrons relaxed and the nuclei held, as in the main line of an X-ray photoelectron spectrum (XPS). It counts from the Fermi level. For a shift from a gas, the clean face's work function is added. A shift is this line less the other, so that a positive one is a higher binding energy. Its initial-state part is the change in the depth of the shell's Kohn–Sham level without a hole, and its final-state part is the rest, which is negative where the hole is better screened. Satellites, multiplets and vibrations are left out.", "method": "Plane-wave PAW DFT in VASP 6.6.1, in r²SCAN, RPBE and PBEsol, all on that one structure, with a cutoff of 450 eV, real-space projectors, Gaussian smearing of 0.15 eV, a Γ-centred 3×3 mesh, and the Coulomb kernel cut off across the vacuum. The PAW files are Ti_sv, N_GW, Xe_GW and F. Each energy is the difference of two self-consistent total energies, with and without the hole (ΔSCF). The hole is spherical and has no spin, and the rest of the core is frozen. The runs have no spin. The electron goes to the Fermi level. Our own classical correction, for a charge and its mirror image with the calculated dipole, takes out the repulsion of the hole's periodic images. Charges are Bader's, from critic2, and count the hole's own. They're only a rough guide to a shift, since a hole makes its atom's basin swell, and the border between two atoms of one element moves easily. So a species' gain of Bader electrons overstates what the hole draws from the slab, most of all where its atom is bonded to the surface. A bond here is a distance within about 0.4 Å of the sum of two covalent radii.", "scale": "The calculation gives only differences, so each functional is made to match one measured line of each element, which no shift depends on: Xe 3d5/2 at 676.7 eV in Xe gas (as given by Schippers et al., 2014); F 1s at 694.31 eV in HF gas (as given by Beach, 1985); Ti 2p3/2 at 453.8 eV from the Fermi level in titanium (as given by the X-Ray Data Booklet); N 1s at 405.52 eV in NH3 gas (as given by Jana and Herbert, 2023).", "known_errors": "Our lab check was on faces of metals, clean and with atoms or small molecules. r²SCAN missed 19 measured shifts of the substrate's own top atoms by 0.07 eV on average, or 20% of their mean size (RPBE by 0.06 eV and PBEsol by 0.06 eV), and by 0.1 at most, and had the right sign in 15 of the 15 of 0.2 eV or more. It missed 34 binding energies by 0.20 eV on average, or 0.05% (RPBE by 0.26 eV and PBEsol by 0.27 eV), and by 0.7 at most. In a change of those from one species or surface to another it missed by 0.29 eV, or 23% of the changes' mean size. That met our own marks. It had no case like this one, with such a species on this sort of substrate, so these values' errors may be larger. The scale of Ti is set in a metallic crystal, and carries over to other materials less well. On such scales r²SCAN's binding energies of gases were off from measurements by -0.1 to +0.1 eV for Sn, -1.2 to -0.3 eV for Ti, -1.1 to -0.3 eV for Cr, +0.3 to +0.4 eV for Fe and +0.2 to +0.9 eV for Co (at most 0.3%), and no other element was tested. A distance between such a line and another element's has that error too, and shifts between like compounds should be surer. On the molecules by which we chose the PAW files, r²SCAN's shifts differed on average from those of all-electron PySCF, whose whole core relaxes, by 0.04 eV for Xe (1%; 2 molecules; 0.05 eV in the final-state part alone), 0.03 eV for F (3%; 8 molecules; 0.01 eV in the final-state part alone), 0.09 eV for Ti (3%; 3 molecules; 0.10 eV in the final-state part alone) and 0.04 eV for N (1%; 8 molecules; 0.02 eV in the final-state part alone). In tests on Al, Cu or Ru, a line moved by 0.02 eV on average and 0.07 at most with the holes twice as far apart, at the same coverage (6 holes, in PBEsol); by 0.01 eV on average and 0.02 at most with a finer k-mesh (6 holes, in PBEsol); by 0.04 eV on average and 0.14 at most with a cutoff of 600 eV and exact projectors (6 holes, in r²SCAN). At the top of a tall species the holes' distance moved one by 0.11 eV. No thicker slab of a metal was tested. No shift of a surface species from a free molecule was checked against measurements, and such a one also has the error of the face's vacuum level. The lines are for this coverage, and include the field of the species in the other cells. In three PBEsol tests outside metals, a quarter of the coverage moved a line by 0.14 to 0.37 eV, or 14 to 27% of the species' change to the vacuum level. A line also depends on its structure: bonds 0.02 Å shorter moved one molecule's Hf 4f by 0.22 eV.", "substrate": {"about": "Its own lines are of a hole in a supercell of 128 atoms of the bulk crystal, at the slab's calculated lattice. The scales' crystals have lattices of their own, so even a pure metal's line can differ a little from the one that sets its scale.", "binding_energy_eV": {"Ti 2p3/2": {"r²SCAN": 454.73, "RPBE": 454.75, "PBEsol": 454.76}, "N 1s": {"r²SCAN": 397.22, "RPBE": 397.22, "PBEsol": 397.43}}, "clean_face's_work_function_eV": {"r²SCAN": 2.71, "RPBE": 2.63, "PBEsol": 2.91}, "work_function_with_the_species_in_r²SCAN_eV": 3.59}, "lines": [{"line": "Xe 3d5/2", "atom": "Xe1", "which_is": "Xe, bonded to Ti of the surface", "atoms_like_it_with_itself": 1, "bond_lengths_ang": {"surface Ti": [3.26]}, "height_over_the_clean_face's_outermost_heavy_atom_ang": 3.1, "doubt": "With a hole in every cell the work function is under 2 eV, so the species probably draws too many electrons. In one such test, putting the holes twice as far apart cut those by 30%, and the line by 0.11 eV.", "binding_energy_eV": {"r²SCAN": 671.41, "RPBE": 671.38, "PBEsol": 671.19}, "shifts": [{"from": "free XeF2's Xe bonded to 2 F", "eV": {"r²SCAN": -5.5, "RPBE": -5.46, "PBEsol": -5.38}, "initial-state_part_in_r²SCAN_eV": -3.78, "final-state_part_in_r²SCAN_eV": -1.72}], "in_r²SCAN": {"bader_charge_without_and_with_the_hole_e": [0.03, 0.83], "species'_gain_of_bader_electrons_with_the_hole": 0.29, "correction_for_the_hole's_images_already_included_eV": -0.17}}, {"line": "F 1s", "atom": "F2", "which_is": "F, bonded to Ti of the surface", "atoms_like_it_with_itself": 2, "bond_lengths_ang": {"surface Ti": [1.82]}, "height_over_the_clean_face's_outermost_heavy_atom_ang": 2.0, "binding_energy_eV": {"r²SCAN": 684.02, "RPBE": 683.92, "PBEsol": 683.95}, "shifts": [{"from": "free XeF2's F bonded to Xe", "eV": {"r²SCAN": -4.62, "RPBE": -4.73, "PBEsol": -4.61}, "initial-state_part_in_r²SCAN_eV": -2.27, "final-state_part_in_r²SCAN_eV": -2.35}], "in_r²SCAN": {"bader_charge_without_and_with_the_hole_e": [-0.69, -0.01], "species'_gain_of_bader_electrons_with_the_hole": 0.35, "correction_for_the_hole's_images_already_included_eV": -0.03}}, {"line": "Ti 2p3/2", "atom": "Ti3", "which_is": "surface Ti bonded to 5 N, and to F of the species", "atoms_like_it_with_itself": 2, "bond_lengths_ang": {"N": [2.12, 2.13, 2.13, 2.13, 2.26], "species F": [1.82]}, "height_over_the_clean_face's_outermost_heavy_atom_ang": 0.1, "binding_energy_eV": {"r²SCAN": 455.65, "RPBE": 455.57, "PBEsol": 455.56}, "shifts": [{"from": "the substrate's own line", "eV": {"r²SCAN": 0.92, "RPBE": 0.82, "PBEsol": 0.8}, "initial-state_part_in_r²SCAN_eV": 0.88, "final-state_part_in_r²SCAN_eV": 0.04}], "in_r²SCAN": {"bader_charge_without_and_with_the_hole_e": [2.04, 1.68], "correction_for_the_hole's_images_already_included_eV": 0.0}}, {"line": "Ti 2p3/2", "atom": "Ti4", "which_is": "surface Ti bonded to 5 N, and to Xe of the species", "atoms_like_it_with_itself": 1, "bond_lengths_ang": {"N": [2.01, 2.12, 2.12, 2.12, 2.12], "species Xe": [3.26]}, "height_over_the_clean_face's_outermost_heavy_atom_ang": -0.1, "binding_energy_eV": {"r²SCAN": 454.81, "RPBE": 454.81, "PBEsol": 454.81}, "shifts": [{"from": "the substrate's own line", "eV": {"r²SCAN": 0.08, "RPBE": 0.05, "PBEsol": 0.05}, "initial-state_part_in_r²SCAN_eV": 0.13, "final-state_part_in_r²SCAN_eV": -0.05}], "in_r²SCAN": {"bader_charge_without_and_with_the_hole_e": [1.82, 1.45], "correction_for_the_hole's_images_already_included_eV": 0.0}}], "agreement_of_the_functionals": {"shifts_whose_sign_they_agree_on": 3, "shifts_whose_sign_they_disagree_on": 0, "other_shifts_within_0.1_eV_of_zero_in_one_or_more": 1, "their_mean_span": "0.10 eV, or 4% of the shifts' mean size"}, "clean_face's_top_atoms'_binding_energies_in_r²SCAN_eV": ["Ti bonded to 5 N, 0.2 Å deep: 454.80", "Ti bonded to 6 N, 2.2 Å deep: 454.55"], "structure": {"about": "In Å, with z along the outward normal. The atoms with lines are numbered, and the rest of the species and the slab's nearest atoms follow.", "cell_ang": [[10.77, 0.0, 0.0], [0.0, 10.77, 0.0], [0.0, 0.0, 20.0]], "atoms": ["Xe1 0.00 0.00 0.00", "F2 -1.86 -2.55 -1.16", "Ti3 -1.84 -2.53 -2.97", "Ti4 -0.19 -0.04 -3.25", "F -2.69 1.64 -1.16", "Ti -2.67 1.63 -2.97", "N -0.19 -0.04 -5.27", "N -1.43 -4.61 -3.17", "N 0.24 -2.11 -3.17", "N -2.26 -0.45 -3.18", "N -0.59 2.04 -3.16", "N 1.89 0.38 -3.15", "N -3.93 -2.94 -3.17", "N -1.84 -2.52 -5.24", "N -4.75 1.20 -3.17", "N -3.09 -7.07 -3.17", "Ti 0.20 -2.11 -5.28", "Ti 1.88 0.37 -5.28", "Ti -2.25 -0.45 -5.27", "Ti -0.63 2.02 -5.29", "Ti -3.50 -5.00 -3.28", "Ti 2.31 -1.69 -3.28", "Ti 0.64 -4.18 -3.28", "Ti 1.48 2.45 -3.28", "Ti -4.32 -0.87 -3.28", "Ti -3.88 -2.93 -5.29", "Ti -1.43 -4.57 -5.29", "N -2.67 1.62 -5.24"]}, "run_times": ["the ground state of a slab in VASP, in PBEsol and then RPBE and then r²SCAN (107 atoms): 2,384 s on 16 vCPUs (AMD EPYC).", "a core hole of a slab in VASP, in PBEsol and then RPBE and then r²SCAN, 4 runs (107 atoms): 1,836 to 3,590 s each on 16 vCPUs (AMD EPYC, Intel Xeon)."]}